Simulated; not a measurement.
{"formula": "YZr2Nb", "space_group": "P4/mmm", "property": "orbital make-up of the electronic states", "method": {"name": "r²SCAN, with Löwdin's projections of the states", "program": "our DFT code", "known_error": "In our tests on 61 crystals, our DFT code and VASP agreed within 0.05 eV on a centre and 1 point on a share nine times in ten, but another choice of orbitals often changes a share by 10 to 60% of itself, and typically moves a centre by 0.1 eV, or by 0.3 for an early metal's d and 0.7 for a metal's p."}, "notes": ["Our DFT code projects the states on free atoms' orbitals, made orthogonal by Löwdin's method, and our own script averages over energy, so counts and shares are approximate.", "A shell's centre is the mean energy of the middle 80% of its filled states, over all its element's atoms, and its marks are the means around their 10% and 90% points. Its count includes its share of the bonds, so a formally empty shell has one too.", "Energies are from the Fermi level, and states are counted down to −17 eV. A shell may have gaps between its marks, so its centre is a mean and needn't be a level. Weight in a distant band can pull a mark far out, and the centre too.", "Densities of states are of both spins, and are converged to about 5%, except beside narrow peaks and in dips. Those at the Fermi level are averaged over about 0.1 eV, so beside a steep edge they take in its tail.", "The rest of the states lies in shells that aren't named, such as most elements' outer s, or in no orbital, as between the atoms. Most metals' empty p shells aren't projected on, so their neighbours' counts and shares take in part of that weight.", "The d shell of Y is wide enough to take in part of the neighbours' states, so its weight in the filled states and at the Fermi level can be too high."], "structure": {"cell": {"a": 3.591, "c": 7.468}, "sites": [["Y", "1a", 0, 0, 0], ["Zr", "2h", 0.5, 0.5, 0.2992], ["Nb", "1b", 0, 0, 0.5]], "relaxed_in": "r²SCAN", "starting_structure": "a calculated one from the Alexandria database"}, "values": {"filled_shells": {"Y 4d": {"electrons_per_atom": 2.1, "centre_eV": -1.13, "lower_mark_eV": -2.5, "upper_mark_eV": -0.2}, "Zr 4d": {"electrons_per_atom": 3.1, "centre_eV": -1.32, "lower_mark_eV": -2.6, "upper_mark_eV": -0.3}, "Nb 4d": {"electrons_per_atom": 4.4, "centre_eV": -1.36, "lower_mark_eV": -2.7, "upper_mark_eV": -0.4}}, "states_at_the_fermi_level_per_eV_per_atom": 1.17, "mean_states_per_eV_per_atom_in_ranges_from_the_fermi_level": {"−1.5 to 0 eV": 1.33, "−0.3 to 0 eV": 1.35, "0 to 0.3 eV": 1.32, "0 to 1.5 eV": 1.17}, "shares_at_the_fermi_level_percent": {"Zr 4d": 45, "Y 4d": 24, "Nb 4d": 20, "the rest": 11}, "states_at_the_fermi_level_per_eV_per_atom_of_its_element": {"Y 4d": 1.12, "Zr 4d": 1.04, "Nb 4d": 0.94}}, "ground_state": {"method": "r²SCAN", "program": "our DFT code", "energy_above_hull_meV_per_atom": 140, "magnetic_order": "none"}, "notes_on_the_results": {"notes": ["Within 1.5 eV of the Fermi level the density of states, per eV and atom and averaged over about 0.1 eV, is highest (1.75) at −0.60 eV. It stays above half of that from −1.28 to +1.13 eV. Within 1.5 eV of the Fermi level it is lowest (0.77) at +1.30 eV."]}, "run_times": {"this_property": ["Our DFT code, r²SCAN single point with density of states (4 atoms, 500 k-points, 2,916-point k-mesh for the density of states): 17 s on 4 vCPUs (AMD EPYC)."]}}